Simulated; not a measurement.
{"step": "SiClN(CH3)2* → SiN(CH3)2* + Cl*", "face": "CoSi₂(110)", "about": "Part of a network of reactions for the thermal atomic layer deposition of CoSi2 on itself. The slab was cut from the crystal at rev-vdW-DF2's lattice (a = 5.349 Å), and is 7.6 Å thick, with its lowest 60% of atoms held and Co and Si outermost. In rev-vdW-DF2 its surface energy is 16% above that of the lowest face that was tried, (111), at chemical potentials midway between those of the film's equilibria with its two neighbouring solids. In rev-vdW-DF2's tests of this slab with Cl, CO and an adatom, a finer k-mesh than the energies' moved an energy of adsorption by up to 0.03 eV (1.8%), a wider cell (where the site was the same) by 0.02 eV (1.3%), and more held layers by 0.03 eV (1.8%), where the percentages are of those energies' mean size.", "method": "Plane-wave PAW DFT in our DFT code. rev-vdW-DF2 made the structures and vibrations, from starts that learned potentials proposed, and r²SCAN+rVV10, optB88-vdW and RPBE are single points on those structures. optB88-vdW is close kin to rev-vdW-DF2, so their agreement shows little, and RPBE has no dispersion, so it binds large fragments too weakly. A star marks what is adsorbed. Each fragment is alone in its cell on a clean face, where a film that grows is crowded and rough. Energies are electronic, with no zero-point energy unless they say so. The slab is Co30Si60, with its lowest 54 atoms held, in a cell of 1.21 nm² by 25 Å, with a dipole correction. Its k-mesh is 2×2 shifted for structures and 3×3 shifted for energies, which are extrapolated from a Gaussian smearing of 0.2 eV. Each energy had a search for lower electronic states. rev-vdW-DF2's also tested for a magnet, and the other methods have spin only where it found one. Wavenumbers are with the slab held still, so by the reduced mass the stretch of a bond to one of its atoms is too low, by up to about half where that atom is much the lighter. Reactants and products are each at their lowest found, and apart, from runs that aren't among those timed here. Atoms count as bonded within 1.22 times the sum of their covalent radii plus 0.1 Å, and hollows of different stacking aren't told apart.", "search": "The learned potential PET-MAD began 18 scans and 40 guesses with the bonds half made, and refined the lowest, which it also tried at 24 other places. Another learned potential climbed from 32 copies of the lowest tops. DFT tried 4 of the lowest paths, and a lower one may exist. Moves between sites and conformers are taken to be faster than the step. One calculator jumped between all these structures, which is the likely cause of any warning on its trajectory's energy.", "known_errors": ["Against 15 barriers of small molecules on Ru, Rh, Ir and NiAl, derived from measurements (three are those of functionals that match molecular beams, one of them RPBE), the mean absolute error was 0.41 eV (46% of the mean size) in rev-vdW-DF2, 0.50 (55%) in r²SCAN+rVV10, 0.35 (39%) in optB88-vdW and 0.16 (18%) in RPBE. On average rev-vdW-DF2 put the 7 from the gas 0.56 eV (77%) too low, the 5 splittings on the surface 0.29 eV (31%) too low and the 3 recombinations 0.28 eV (22%) too high. In rev-vdW-DF2, 29 differences between them of over 0.2 eV (0.87 on average) were 58% off, and 86% had the right sign. So rev-vdW-DF2 missed our pass mark (0.2 eV and 25%, with differences under 50% off and 85% right in sign). RPBE met it. Trends between faces are barely tested. No measured case had a halogen, a precursor or a large ligand, or was on Mo or a silicide.", "A random 162 steps were searched again on PET-MAD alone, about three times as hard and from another seed. In rev-vdW-DF2 its top was over 0.1 eV lower (about 14% of a typical barrier) in 24, and that much higher in 11. Only 10 of the lower ones were converged saddles that lead to the products, and those were at most 0.5 eV lower.", "As a test of the program alone, VASP made r²SCAN+rVV10 single points on the same structures for 1099 steps of smaller fragments without spin. Its barriers differed from our DFT code's by a mean 0.004 eV (0.6% of their mean size), and by at most 0.03."], "outcome": "The top is a saddle that was converged on DFT's forces, with a negative curvature along its mode. DFT relaxations from its two sides gave the structures before and after it. Those could stop at 0.05 eV/Å, so either may be a shelf and no true minimum.", "top_above_the_reactants_eV": {"rev-vdW-DF2": 0.39, "r²SCAN+rVV10": 0.51, "optB88-vdW": 0.38, "RPBE": 0.12, "range": "0.39 eV, 111% of their mean size (0.13 eV without RPBE)"}, "reaction_energy_eV": {"rev-vdW-DF2": -0.28, "r²SCAN+rVV10": -0.46, "optB88-vdW": -0.2, "RPBE": -0.59, "range": "0.39 eV, 102% of their mean size (0.26 eV without RPBE)", "signs": "agree"}, "rates": {"about": "By transition-state theory, at kT/h over the highest in free energy of the top and the two sides, with no tunnelling, diffusion or count of equivalent paths. Where two fragments meet, a constant is per site, and is to be multiplied by both coverages. The adsorbate's atoms vibrate harmonically on a rigid slab, with imaginary modes and those under 50 cm⁻¹ raised to that, which understates the entropy of what is loosely bound.", "°C": [200, 300, 400], "forward": {"rev-vdW-DF2_zero_point_change_to_the_top_eV": -0.03, "rev-vdW-DF2_prefactor_over_the_top_at_300_°C_per_s": "9.4e+13", "log10_rate_constant_per_s": {"rev-vdW-DF2": [10.1, 10.8, 11.3], "r²SCAN+rVV10": [8.8, 9.7, 10.4], "optB88-vdW": [10.2, 10.9, 11.4], "RPBE": [13.0, 13.1, 13.1], "range": [4.2, 3.4, 2.7], "range_without_RPBE": [1.4, 1.2, 1.0]}}, "backward": {"rev-vdW-DF2_zero_point_change_to_the_top_eV": 0.0, "rev-vdW-DF2_prefactor_over_the_top_at_300_°C_per_s": "2.6e+12", "log10_rate_constant_per_s": {"rev-vdW-DF2": [5.2, 6.5, 7.4], "r²SCAN+rVV10": [2.1, 3.9, 5.2], "optB88-vdW": [6.2, 7.3, 8.1], "RPBE": [4.9, 6.1, 6.9], "range": [4.1, 3.4, 2.9], "range_without_RPBE": [4.1, 3.4, 2.9]}}}, "in_rev-vdW-DF2": {"apart": {"SiClN(CH3)2*": "N to 1 Si; Si to 1 Co and 3 Si", "SiN(CH3)2*": "Si to 2 Co and 4 Si", "Cl*": "Cl to 1 Co and 1 Si"}, "along_the_path": {"before": {"eV_against_the_top_on_the_structures_mesh": -0.38, "parting_Si10–Cl11_Å": 2.12, "bonded": "N to 1 Co; Si to 1 Co and 2 Si"}, "top": {"eV_against_the_top_on_the_structures_mesh": 0.0, "parting_Si10–Cl11_Å": 2.79, "bonded": "Si to 1 Co and 2 Si; Cl to 1 Co"}, "after": {"eV_against_the_top_on_the_structures_mesh": -0.65, "parting_Si10–Cl11_Å": 4.13, "bonded": "Si to 2 Co and 4 Si; Cl to 1 Co and 1 Si"}}, "at_the_top": {"bonds_to_the_slab_Å": {"Si10–Si(s)": [2.46, 2.46], "Si10–Co(s)": [2.5], "Cl11–Co(s)": [2.31]}, "own_bonds_Å": {"C1–N5": 1.46, "N5–C6": 1.46, "N5–Si10": 1.72}, "bader_charge_e": -0.25, "bader_charges_e": {"C1": 0.34, "N5": -1.41, "C6": 0.34, "Si10": 0.95, "Cl11": -0.57}, "work_function_eV": {"clean": 5.09, "with_it": 4.65}, "d_band_centre_of_the_bonded_atoms_when_clean_eV": -1.17, "largest_move_of_a_slab_atom_Å": 0.16, "wavenumbers_cm-1": "37i 66 67 70 73 83 159 185 190 196 225 304 338 375 659 962 1042 1066 1115 1147 1253 1390 1414 1418 1431 1436 1458 2897 2900 2956 2961 3001 3003", "structure_Å": "C1 0.00 0.00 3.71; H2 0.78 0.36 4.41; H3 -0.29 0.83 3.05; H4 -0.88 -0.31 4.29; N5 0.48 -1.13 2.92; C6 0.81 -2.31 3.71; H7 1.10 -3.14 3.06; H8 1.64 -2.10 4.41; H9 -0.07 -2.62 4.29; Si10 1.19 -0.88 1.36; Cl11 3.63 -0.03 2.40; Co(s) -0.81 -1.57 0.03; Si(s) 1.13 -2.94 0.02; Si(s) -0.14 0.70 0.02; Co(s) 4.19 0.17 0.16"}}, "run_times": ["a search for a fragment's poses with the learned potential PET-MAD (101 atoms): 1,115 s on 16 vCPUs (Intel Xeon).", "a search for a step's saddles with the learned potential PET-MAD (101 atoms): 2,132 s on 16 vCPUs (Intel Xeon).", "rev-vdW-DF2 search for a saddle and its ends in our DFT code, with the learned potential PET-MAD choosing the steps, 2 runs (101 atoms): 719 to 971 s each on 16 vCPUs (AMD EPYC, Intel Xeon).", "rev-vdW-DF2 relaxation of a slab in our DFT code (90 atoms): 25 s on 16 vCPUs (AMD EPYC).", "rev-vdW-DF2 single point on a slab in our DFT code, with a search for lower electronic states, 3 runs (90 to 101 atoms): 59 to 953 s each on 16 vCPUs (AMD EPYC, Intel Xeon).", "r²SCAN+rVV10 single point on a slab in our DFT code, with a search for lower electronic states, 2 runs (90 to 101 atoms): 132 to 169 s each on 16 vCPUs (AMD EPYC).", "optB88-vdW single point on a slab in our DFT code, with a search for lower electronic states, 2 runs (90 to 101 atoms): 48 to 154 s each on 16 vCPUs (AMD EPYC, Intel Xeon).", "RPBE single point on a slab in our DFT code, with a search for lower electronic states, 2 runs (90 to 101 atoms): 38 to 76 s each on 16 vCPUs (AMD EPYC, Intel Xeon).", "searches for saddles and their ends with a learned potential, and not DFT (101 atoms): 19 s on one shared H100.", "rev-vdW-DF2 force constants of an adsorbate by finite differences in our DFT code, 2 runs (101 atoms): 657 to 735 s each on 16 vCPUs (AMD EPYC, Intel Xeon)."]}